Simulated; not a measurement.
{"formula": "Sr3TeS2", "space_group": "Immm", "property": "point defect", "of": {"defect": "interstitial Te"}, "method": {"name": "DD-RSH-CAM supercell at one k-point, with the atoms held where r²SCAN+rVV10 left them after a search in PBEsol, and corrected for its size", "program": "VASP 6.6.1, with our DFT code for the band gap and the permittivities, and pydefect 0.10.1 for the correction"}, "notes": ["Charges from +2 to −2 were calculated, in a supercell of 48 atoms whose images lie 10.8 Å apart. There, at one mean-value k-point, away from Γ, VASP relaxed 42 defect structures with PBEsol, and then, with r²SCAN+rVV10, the best at each charge that the defect held. A relaxation stops, often at its first step in the second functional, once it is predicted to gain under 4 meV more in the first or 8 meV in the second, and that gain is counted. One that runs out of steps may have up to 50 meV left. The size correction (after Kumagai and Oba) uses a static permittivity of 10.6 to 14.2 by axis.", "VASP then ran DD-RSH-CAM on seven of the defect's structures and on the perfect cell, with the atoms held. Those are the states that were stable in r²SCAN or might become so, and the hybrid hasn't tested any other charge. The valence-band top is the perfect cell's highest level, moved by r²SCAN's step from its k-point to the true top, and the gap of 3.3 eV is DD-RSH-CAM's by our DFT code. These values leave out spin–orbit coupling, which narrows the ground state's gap by 0.10 eV. DD-RSH-CAM's share of exact exchange falls from 100% at short range to 21% at long range, which is the inverse of the crystal's electronic permittivity, and is half way between at 0.4 Å.", "The remaining notes are on the crystal's structure and ground state.", "The gap in r²SCAN+rVV10 is typically 20 to 30% too narrow, by our tests.", "With spin–orbit coupling a gap in r²SCAN+rVV10 is usually too narrow, so it needn't be nearer the real one than the gap without."], "caution": "Some of these results are doubtful; see the notes after them.", "structure": {"cell": {"a": 4.384, "b": 6.296, "c": 13.246}, "sites": [["Sr", "2a", 0, 0, 0], ["Sr", "4i", 0, 0, 0.3176], ["Te", "2d", 0.5, 0, 0.5], ["S", "4j", 0.5, 0, 0.165]], "relaxed_in": "r²SCAN+rVV10", "starting_structure": "a calculated one from the Alexandria database"}, "values": {"host_band_gap_eV": 3.27, "stable_charges": [2, 1, 0, -2], "transition_levels": [{"charges": "+2/+1", "above_valence_band_eV": 0.33, "below_conduction_band_eV": 2.93}, {"charges": "+1/0", "above_valence_band_eV": 0.64, "below_conduction_band_eV": 2.63}, {"charges": "0/-2", "above_valence_band_eV": 2.61, "below_conduction_band_eV": 0.66}]}, "ground_state": {"method": "r²SCAN+rVV10", "program": "our DFT code", "energy_above_hull_meV_per_atom": 55, "magnetic_order": "none"}, "notes_on_the_results": {"notes": ["As the Fermi level rises through the gap, the defect's charge goes from +2 to +1, then 0, then −2. (+2/+1) lies 0.33 eV above the valence-band top and 2.93 eV below the conduction-band bottom. (+1/0) lies 0.64 eV above the valence-band top and 2.63 eV below the conduction-band bottom. (0/−2) lies 2.61 eV above the valence-band top and 0.66 eV below the conduction-band bottom. It takes more than one electron at once (negative U), and there the charge −1 lies 0.36 eV higher.", "Counting from the valence-band top, the study from r²SCAN+rVV10's energies, in HSE06's gap of 2.6 eV, has (+1/0) at 0.36 eV; (0/−2) at 2.14 eV. That puts (+1/0) 2.28 eV and (0/−2) 0.51 eV below HSE06's conduction-band bottom.", "At a charge of −2, it has 6 Sr at 3.06 to 3.47 Å and 1 S at 3.29 Å, and one S atom has moved 2.9 Å away from it. At a charge of 0, it has 6 Sr at 3.16 to 3.34 Å and 1 S at 3.20 Å, and one S atom has moved 3.3 Å away from it. At a charge of +1, with one unpaired electron and 64% of the atoms' spin on one Te and one S, it has 1 S at 3.18 Å and 6 Sr at 3.21 to 3.35 Å, and one S atom has moved 3.3 Å away from it. At a charge of +2, it has 2 S at 2.58 Å, 1 Te at 2.91 Å and 1 Sr at 3.04 Å, and one Sr atom has moved 1.2 Å away from it.", "Where this defect's charge is −2, an atom has left its site, or a carrier lies some way off, so the defect has no clear centre. The size correction's point charge is then put at whichever of several places, among the defect's parts, makes the correction largest. One point charge describes so extended a defect only roughly, so that energy and its levels are less sure.", "At charges of +2, 0 and −2, twelve of the structures began with this Te exchanged with a nearby S. Low-lying results were relaxed at neighbouring charges too. The promising ones were relaxed with r²SCAN+rVV10 too, and were to count only where they lay over 0.05 eV below the best other structure. In VASP's runs with r²SCAN+rVV10, those led to a lower structure than the rest of the search did, by 0.08 eV at +2, 0.84 eV at −1 and 1.81 eV at −2. At +2 the hybrid was run both on the best of those structures and on the best other one, and took the lower by its own energies. At +2 this Te shares a site with one Sr, 3.04 Å away. At −1 and −2 this Te has taken the place of one S, and lies 0.31 to 0.39 Å from that site. So the defect is there really Te on S's site, with an interstitial S 3.30 Å away. At −2 that S has 4 Sr at 2.66 to 2.75 Å and 2 S at 3.15 Å. No barrier between the forms was calculated, so a higher one may persist, with other levels. Not every stable charge has that form, and a level between two forms holds only in equilibrium, since the atoms have to change places. The distortions that might trap a carrier at −2 were sought only on the Te and the atoms nearest it, which needn't include the displaced S. Once this Te has the site of one S, and that atom lies about 4.8 Å away or more, the two are taken as separate defects, and aren't counted here. In PBEsol such a pair lies below the structure that is counted, by about 0.2 eV at −2, with the S 5.1 Å away. So there, and perhaps at other charges, the defect is only metastable. Once it has parted, its energies, levels and stable charges would be those two defects', and not these.", "Each charge's spin was chosen at a k-point that splits degenerate levels, and in PBEsol unless another came close there, so a higher one may be the true one. Only its likeliest places were calculated, so a lower one may have been missed. At a charge of 0 and +1 it has pushed one S so far that it may have taken that atom's site, and left that atom as the interstitial. The two may then cost less apart. Only the nearest neighbours are listed, so longer bonds may be left out."], "on_the_method": {"known_error": "This sort of defect wasn't checked systematically, but donors' levels deeper than 0.1 eV were 0.4 eV from measured ones on average, and anion vacancies' 0.2 eV."}}, "run_times": {"this_property": ["Our DFT code, r²SCAN DFPT permittivity and Born charges with their ground state (6 atoms, 72 k-points, further k-points of its own for the field's response): 85 s on 4 vCPUs (Intel Xeon).", "Our DFT code, RPA@r²SCAN dielectric matrix at one q-point with its ground state (6 atoms, 4 k-points, 763 empty bands, 150 eV screening cutoff): 16 s on 16 vCPUs (Intel Xeon).", "Our DFT code, DD-RSH-CAM single point (6 atoms, 48 k-points): 31 s on 16 vCPUs (Intel Xeon).", "Our DFT code, DD-RSH-CAM's screened stand-in single point with band energies (6 atoms, 48 k-points, bands at 2 k-points): 60 s on 16 vCPUs (Intel Xeon).", "Our DFT code, r²SCAN single point, 2 runs (6 atoms): 6 s (48 k-points) and 10 s (192 k-points) on 4 vCPUs (AMD EPYC).", "Our DFT code, r²SCAN single point with band energies, 3 runs (6 atoms): from 8 s (48 k-points, bands at 24 k-points) to 13 s (48 k-points, bands at 78 k-points) on 4 vCPUs, summing to 31 s.", "Our DFT code, HSE06 single point with band energies (6 atoms, 48 k-points, bands at 2 k-points): 45 s on 16 vCPUs (Intel Xeon).", "Our DFT code, r²SCAN DFPT Γ-point phonons, permittivity and Born charges with their ground state (6 atoms, 72 k-points, further k-points of its own for the field's response): 37 s on 16 vCPUs (Intel Xeon).", "pydefect, finite-size charge corrections, 49 runs: 1 to 5 s each on 4 vCPUs, summing to 2.4 min.", "Its runs, timed or not, include those on the perfect crystal, and the semilocal search for the defect's structures."]}}